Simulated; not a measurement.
{"reaction": "Al(NCO)3 → Al(NCO)2 + NCO", "what": "Loss of NCO from tris(isocyanato)aluminium as a radical, in the gas", "ligands": {"NCO": "isocyanato"}, "about": "Each species is calculated as one uncharged molecule in vacuum, in its lowest form found, whatever its form in a real solid, liquid or vapour. Molecules are chosen to fill series, and some have never been made.", "series": ["Loss of NCO from M(NCO)3 as a radical, in the gas", "Loss of X from AlX3 as a radical, in the gas", "Loss of NCO from Al(NCO)Z2 as a radical, in the gas"], "method": {"program": "The DFT code, in Gaussian basis sets, with all electrons and scalar relativity (X2C).", "structures": "Shapes, conformers and spins were searched with the learned potential OrbMol-v2. The lowest few of each spin were then relaxed in PBE0-D3(BJ), which also gave the harmonic vibrations. That used x2c-TZVPPall on C and H, and the energies' basis on other atoms.", "energies": "Single points on those structures, each with a search for lower electronic states, in x2c-TZVPPall (quadruple zeta from K on) with added diffuse functions, and with no counterpoise correction. Open shells are unrestricted, and so is a singlet where that lowers it. Each species has the spin that is lowest in ωB97M-V, which is the main method. ωB97M(2) is a double hybrid.", "CCSD(T)": "On restricted Hartree–Fock orbitals, in x2c-TZVPPall, plus MP2's change on going to x2c-QZVPPall with added diffuse functions. Hf to Hg instead have cc-pwCVTZ-PP and cc-pwCVQZ-PP, with core potentials. The valence is correlated, with any shells just under it, and the rest is frozen. It isn't extrapolated to a complete basis.", "thermal_terms": "An ideal gas at 1 bar, of rigid rotors with PBE0-D3(BJ)'s unscaled harmonic vibrations. The entropy of modes under about 100 cm⁻¹ is damped by Grimme's formula. Only one conformer counts, so entropies and free energies of floppy molecules are rough. All the methods share these terms, and the spin–orbit shift.", "charges_and_bond_orders": "Intrinsic charges and spin populations come from the DFT code's own form of intrinsic atomic orbitals, and bond orders are Wiberg–Mayer indices in similar orbitals.", "spin_orbit_coupling": "Only degenerate radicals' first-order lowering is counted, from their PBE0 orbitals, or for a free atom from the DFT code's built-in PBE atom."}, "check_against_measurements": "This reaction counts as unchecked, as the check had too few cases like it. On 36 measured main-group bond enthalpies (nearly all to H, halogens or alkyls, and none of them to Ga or In), ωB97M-V is off by a mean of 10 kJ/mol (3.1%), and passes the marks that were set beforehand.", "check_of_the_search": "Of 139 random reactions that were searched again, with 2.5 times the effort and other random starts, 0 of 263 species and 2 of 32 saddles came out over 4 kJ/mol lower. The largest fall in a barrier was 41 kJ/mol (13%). The reaction enthalpies moved by a mean of 0.1 kJ/mol (0.04%). That leaves out 1 whose repeat hadn't ended.", "products_less_reactants": {"enthalpy_at_298_K_kJ_per_mol": {"ωB97M-V": 522.0, "PBE0-D3(BJ)": 500.8, "r²SCAN-D4": 495.2, "ωB97M(2)": 515.7, "CCSD(T)": 514.2}, "agreement": "The 5 values agree on its sign. They span 27 kJ/mol, or 5% of ωB97M-V's.", "its_parts_kJ_per_mol": {"ωB97M-V electronic energy": 532.9, "spin–orbit shift": -0.5, "PBE0-D3(BJ) zero-point energy": -11.8, "heating to 298 K": 1.4}, "PBE0-D3(BJ)_entropy_at_298_K_J_per_mol_K": 170, "ωB97M-V_Gibbs_energy_at_1_bar_kJ_per_mol": {"298 K": 471, "500 K": 435, "700 K": 399}, "D3(BJ)_dispersion's_part_of_PBE0's_value_kJ_per_mol": 4.8}, "the_broken_bond_in_PBE0-D3(BJ)": {"ligand": "NCO", "distances_Å": {"Al–N": 1.743}, "bond_order": 0.77, "relaxed_force_constant_N_per_m": 414, "ligand's_intrinsic_charge_e": -0.48, "ligand's_Bader_charge_e": -0.84, "electronic_energy_to_part_the_unrelaxed_fragments_kJ_per_mol": 518, "their_relaxation_afterwards_kJ_per_mol": {"the rest": -4, "the ligand": -3}}, "ceilings_on_the_rate": {"method": "A rough ceiling, as no path was searched: the equilibrium constant, times the rate at which the two products would rejoin if every collision of hard spheres 5 Å across did so, and at most kT/h. A barrier to rejoining, a change of spin or the need to line up makes the real rate lower, perhaps by powers of ten. It's the forward rate alone, in the high-pressure limit, so a small molecule at a reactor's pressure can be far slower, and a surface far faster. The rates aren't checked against measurements, and an error of 10 kJ/mol changes one 8-fold at 300 °C. The methods share their entropies, whose error can be tenfold too, and isn't in the spread.", "200 °C": {"log10_of_the_rate_per_s": {"ωB97M-V": -38.7, "PBE0-D3(BJ)": -36.4, "r²SCAN-D4": -35.8, "ωB97M(2)": -38.0, "CCSD(T)": -37.8}, "spread_across_methods_in_powers_of_ten": 2.9, "in_ωB97M-V": {"set_by": "the products' parting", "ΔH_kJ_per_mol": 521, "log10_of_the_prefactor_of_exp(−ΔH/RT)_per_s": 18.8}}, "300 °C": {"log10_of_the_rate_per_s": {"ωB97M-V": -28.6, "PBE0-D3(BJ)": -26.7, "r²SCAN-D4": -26.2, "ωB97M(2)": -28.1, "CCSD(T)": -27.9}, "spread_across_methods_in_powers_of_ten": 2.4, "in_ωB97M-V": {"set_by": "the products' parting", "ΔH_kJ_per_mol": 520, "log10_of_the_prefactor_of_exp(−ΔH/RT)_per_s": 18.8}}, "400 °C": {"log10_of_the_rate_per_s": {"ωB97M-V": -21.5, "PBE0-D3(BJ)": -19.9, "r²SCAN-D4": -19.5, "ωB97M(2)": -21.1, "CCSD(T)": -20.9}, "spread_across_methods_in_powers_of_ten": 2.1, "in_ωB97M-V": {"set_by": "the products' parting", "ΔH_kJ_per_mol": 519, "log10_of_the_prefactor_of_exp(−ΔH/RT)_per_s": 18.7}}}, "species": [{"species": "Al(NCO)3", "name": "tris(isocyanato)aluminium", "formula": "C3AlN3O3", "spin": "singlet", "starts_relaxed": {"by the learned potential": 32, "by DFT, until clearly higher": 1}, "in_PBE0-D3(BJ)": {"bonds_to_the_centre": [{"ligand": "NCO", "count": 3, "distances_Å": {"Al–N": 1.743}, "bond_order": 0.77, "relaxed_force_constant_N_per_m": 414, "ligand's_intrinsic_charge_e": -0.48}], "angles_degrees": {"N–Al–N": [120]}, "centre's_charge_e": {"intrinsic": 1.44, "Bader": 2.53}, "dipole_moment_D": 0.05, "highest_filled_level_eV": -8.88, "orbital_gap_eV": 7.31, "zero_point_energy_kJ_per_mol": 110.2, "entropy_at_298_K_J_per_mol_K": 424, "strongest_harmonic_infrared_bands_[cm⁻¹,km/mol]": [[270, 71], [644, 87], [682, 594], [1523, 188], [2389, 5360]], "atoms_Å": "Al 0.000 0.000 0.000; O 3.100 0.298 -2.669; C 2.216 0.213 -1.918; N 1.307 0.126 -1.147; O 0.866 -1.132 3.845; C 0.600 -0.812 2.759; N 0.323 -0.483 1.643; O -3.823 0.861 -1.208; C -2.742 0.613 -0.858; N -1.631 0.357 -0.496"}}, {"species": "Al(NCO)2", "name": "bis(isocyanato)aluminium", "formula": "C2AlN2O2", "spin": "doublet", "⟨S²⟩_in_ωB97M-V": 0.751, "starts_relaxed": {"by the learned potential": 32, "by DFT, until clearly higher": 3}, "in_PBE0-D3(BJ)": {"bonds_to_the_centre": [{"ligand": "NCO", "count": 2, "distances_Å": {"Al–N": 1.77}, "bond_order": 0.8, "relaxed_force_constant_N_per_m": 335, "ligand's_intrinsic_charge_e": -0.48}], "angles_degrees": {"N–Al–N": [116]}, "centre's_charge_e": {"intrinsic": 0.96, "Bader": 1.71}, "centre's_intrinsic_spin_population": 0.88, "dipole_moment_D": 1.85, "highest_filled_level_eV": -6.72, "orbital_gap_eV": 3.49, "zero_point_energy_kJ_per_mol": 71.7, "entropy_at_298_K_J_per_mol_K": 362, "strongest_harmonic_infrared_bands_[cm⁻¹,km/mol]": [[628, 132], [654, 98], [673, 117], [2358, 3480], [2392, 179]], "atoms_Å": "Al 0.000 0.000 0.000; O 0.654 2.467 3.154; C 0.635 1.787 2.209; N 0.650 1.094 1.230; O 1.909 -1.635 -3.185; C 1.516 -1.089 -2.235; N 1.142 -0.512 -1.252"}}, {"species": "NCO", "name": "the neutral radical of the isocyanato ligand", "formula": "CNO", "smiles": "[N]=C=O", "spin": "doublet", "⟨S²⟩_in_ωB97M-V": 0.764}], "run_times": ["search over shapes, conformers and spins, with the learned potential OrbMol-v2, 3 runs (3 to 10 atoms): 10 to 76 s each on 4 vCPUs (AMD EPYC).", "PBE0-D3(BJ) relaxations and vibrations, in the DFT code, 3 runs (3 to 10 atoms): 67 to 310 s each on 4 vCPUs (AMD EPYC, Intel Xeon).", "single points in four functionals, with PBE0's charges and bond orders, in the DFT code, 3 runs (3 to 10 atoms): 20 to 60 s each on 4 vCPUs (AMD EPYC).", "CCSD(T) in a triple-zeta basis, and MP2 in a quadruple-zeta one, in the DFT code (10 atoms): 108 s on 16 vCPUs (AMD EPYC).", "CCSD(T) in a triple-zeta basis, and MP2 in a quadruple-zeta one, in the DFT code (7 atoms): 157 s on 8 vCPUs (AMD EPYC).", "CCSD(T) in a triple-zeta basis, and MP2 in a quadruple-zeta one, in the DFT code (3 atoms): 20 s on 4 vCPUs (AMD EPYC).", "PBE0-D3(BJ) single points of the two unrelaxed fragments, in the DFT code (3 atoms): 9 s on 4 vCPUs (AMD EPYC)."]}